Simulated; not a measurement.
{"formula": "ZnFeF5", "space_group": "P2_1/c", "property": "altermagnetism and spin splitting", "method": {"name": "r²SCAN+U (U = 2.5 eV on Fe)", "program": "dft", "known_error": "Its classing of a given order agreed with a second analysis for all 137 antiferromagnets in our tests, so it is as sure as the calculated order and structure."}, "notes": ["The remaining notes are on the crystal's structure and ground state.", "In our tests on five chlorides and bromides, the gap in r²SCAN with a U was up to 1.5 eV too narrow. We have tested no fluoride, whose gap may be several eV too narrow.", "r²SCAN+U can choose the wrong magnetic order, or give one to a crystal that really has none."], "structure": {"cell": {"a": 5.102, "b": 9.712, "c": 7.465, "beta": 108.78}, "sites": [["Zn", "4e", -0.0092, -0.0063, 0.2763], ["Fe", "4e", 0.407, 0.2394, 0.1246], ["F", "4e", 0.1018, 0.1152, 0.1019], ["F", "4e", 0.1537, 0.108, 0.5177], ["F", "4e", 0.2763, 0.6439, 0.8333], ["F", "4e", 0.3603, 0.5874, 0.2794], ["F", "4e", 0.3619, 0.1931, 0.8618]], "relaxed_in": "r²SCAN+U (U = 2.5 eV on Fe)", "starting_structure": "a calculated one from the Alexandria database"}, "values": {"is_altermagnet": false, "largest_spin_moment_within_a_sphere_μB": 4.05, "best_other_order_less_best_altermagnet_meV_per_magnetic_atom": -1.2}, "ground_state": {"method": "r²SCAN+U", "program": "dft", "energy_above_hull_meV_per_atom": 54, "magnetic_order": "antiferromagnetic"}, "notes_on_the_results": {"notes": ["In the calculated order, spins are opposed in all of the Fe–Fe pairs at 3.74 Å and in all at 5.10 Å. The real crystal's pattern can be another.", "It isn't an altermagnet, since a translation takes one spin's atoms to the other's, which makes the two spins' bands the same at every k-point. Of the orders that were searched, the best altermagnet lies 1.2 meV per Fe higher. That compares the best order of each sort on the structure and k-points of the search's rougher runs, and so leaves out what each gains by relaxing."]}}